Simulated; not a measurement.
{"formula": "BaMg2P2", "space_group": "P-3m1", "property": "point defect", "of": {"defect": "interstitial H"}, "method": {"name": "DD-RSH-CAM supercell at one k-point, with the atoms held where r²SCAN+rVV10 left them after a search in PBEsol, and corrected for its size", "program": "VASP 6.6.1, with our DFT code for the band gap and the permittivities, and pydefect 0.10.1 for the correction", "known_error": "Hydrogen's levels were 0.13 eV from measured ones on average in eight semiconductors."}, "notes": ["Charges from +1 to −1 were calculated, in a supercell of 50 atoms whose images lie 10.7 Å apart. There, at one mean-value k-point, away from Γ, VASP relaxed ten defect structures with PBEsol, and then, with r²SCAN+rVV10, the best at each charge that the defect held. A relaxation stops, often at its first step in the second functional, once it is predicted to gain under 4 meV more in the first or 8 meV in the second, and that gain is counted. One that runs out of steps may have up to 50 meV left. The size correction (after Kumagai and Oba) uses a static permittivity of 13.3 to 15.6 by axis.", "VASP then ran DD-RSH-CAM on four of the defect's structures and on the perfect cell, with the atoms held. Those are the states that were stable in r²SCAN or might become so, and the hybrid hasn't tested any other charge. The valence-band top is the perfect cell's highest level, moved by r²SCAN's step from its k-point to the true top, and the gap of 2.0 eV is DD-RSH-CAM's by our DFT code. DD-RSH-CAM's share of exact exchange falls from 100% at short range to 14% at long range, which is the inverse of the crystal's electronic permittivity, and is half way between at 0.4 Å.", "Only its likeliest places were calculated, so a lower one may have been missed. Only the nearest neighbours are listed, so longer bonds may be left out.", "The remaining notes are on the crystal's structure and ground state.", "The gap in r²SCAN+rVV10 is typically 20 to 30% too narrow, by our tests."], "values": {"host_band_gap_eV": 1.99, "stable_charges": [1, -1], "transition_levels": [{"charges": "+1/-1", "above_valence_band_eV": 1.24, "below_conduction_band_eV": 0.75}]}, "structure": {"cell": {"a": 4.354, "c": 7.581}, "sites": [["Ba", "1a", 0, 0, 0], ["Mg", "2d", "1/3", "2/3", 0.3772], ["P", "2d", "1/3", "2/3", 0.7231]], "relaxed_in": "r²SCAN+rVV10", "starting_structure": "a calculated one from the Materials Project"}, "ground_state": {"method": "r²SCAN+rVV10", "program": "our DFT code", "energy_above_hull_meV_per_atom": 0, "magnetic_order": "none"}, "notes_on_the_results": {"notes": ["As the Fermi level rises through the gap, the defect's charge goes from +1 to −1. (+1/−1) lies 1.24 eV above the valence-band top and 0.75 eV below the conduction-band bottom. It takes more than one electron at once (negative U), and there the charge 0 lies 0.64 eV higher.", "Counting from the valence-band top, the study from r²SCAN+rVV10's energies, in HSE06's gap of 1.8 eV, has (+1/−1) at 1.03 eV. That puts (+1/−1) 0.76 eV below HSE06's conduction-band bottom.", "At a charge of +1, it has 1 P at 1.45 Å. At a charge of −1, it has 1 Mg at 1.91 Å and 3 Ba at 2.48 to 2.51 Å."]}, "run_times": {"this_property": ["Our DFT code, r²SCAN DFPT permittivity and Born charges with their ground state (5 atoms, 144 k-points, further k-points of its own for the field's response): 28 s on 4 vCPUs (AMD EPYC).", "Our DFT code, RPA@r²SCAN dielectric matrix at one q-point with its ground state (5 atoms, 4 k-points, 1,117 empty bands, 150 eV screening cutoff): 8 s on 16 vCPUs (AMD EPYC).", "Our DFT code, DD-RSH-CAM single point (5 atoms, 144 k-points): 21 s on 16 vCPUs (AMD EPYC).", "Our DFT code, r²SCAN single point, 2 runs (5 atoms): 5 s (81 k-points) and 7 s (375 k-points) on 4 vCPUs (AMD EPYC).", "Our DFT code, r²SCAN single point with band energies, 4 runs (5 atoms): from 4 s (81 k-points, bands at 12 k-points) to 7 s (81 k-points, bands at 68 k-points) on 4 vCPUs (AMD EPYC), summing to 23 s.", "Our DFT code, HSE06 single point (5 atoms, 144 k-points): 18 s on 16 vCPUs (AMD EPYC).", "Our DFT code, r²SCAN DFPT Γ-point phonons, permittivity and Born charges with their ground state (5 atoms, 144 k-points, further k-points of its own for the field's response): 20 s on 16 vCPUs (AMD EPYC).", "pydefect, finite-size charge corrections, 16 runs: 2 to 3 s each on 4 vCPUs, summing to 35 s.", "Its runs, timed or not, include those on the perfect crystal, and the semilocal search for the defect's structures."]}}